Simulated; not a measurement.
{"formula": "CsTeSe3", "space_group": "P2_1/c", "property": "band gap", "method": {"name": "HSE06, without phonons or spin–orbit coupling, but for the values that name the coupling", "program": "dft", "known_error": "In our tests on 150 semiconductors to which it gave 1 to 4 eV, HSE06 missed the measured gap by 0.3 eV on average, and was up to about 1 eV too narrow in ionic ones."}, "notes": ["HSE06's band edges were sought on its k-mesh, at points where the ground state's bands lie at or near their edges, and where its own levels pointed to a narrower gap. So a place that symmetry doesn't fix is usually taken from those bands, and is only rough.", "The change that spin–orbit coupling makes to the gap is from HSE06 made self-consistent with it.", "Coordinates of k are in the reciprocal axes of the conventional cell."], "structure": {"cell": {"a": 7.44, "b": 6.756, "c": 13.426, "beta": 95.66}, "sites": [["Cs", "4e", 0.1384, 0.1104, 0.3568], ["Te", "4e", 0.3762, 0.5663, 0.6246], ["Se", "4e", 0.1151, 0.5975, 0.4678], ["Se", "4e", 0.3469, 0.0059, 0.7095], ["Se", "4e", 0.4528, 0.1982, 0.5798]], "relaxed_in": "r²SCAN+rVV10", "starting_structure": "a calculated one from the Materials Project"}, "values": {"band_gap_eV": 1.3, "gap_type": "indirect", "valence_top_at": "zone-boundary point k = (0.5, 0, 0)", "conduction_bottom_at": "near k = (0, 0.2, 0)", "least_direct_gap_eV": 1.62, "least_direct_gap_at": "zone-boundary point k = (0.5, 0, 0)", "band_gap_with_spin_orbit_eV": 1.27, "least_direct_gap_with_spin_orbit_eV": 1.48}, "ground_state": {"method": "r²SCAN+rVV10", "program": "dft", "energy_above_hull_meV_per_atom": 0, "band_gap_eV": 0.9, "band_gap_with_spin_orbit_eV": 0.88, "magnetic_order": "none"}, "run_times": {"this_property": ["HSE06 single point with band energies (20 atoms, 24 k-points, bands at 5 k-points): 53 s on 32 vCPUs (AMD EPYC).", "HSE06 single point with band energies (20 atoms, 8 k-points, bands at 1 k-point): 45 s on 16 vCPUs (AMD EPYC).", "HSE06+SOC single point with band energies (20 atoms, 8 k-points, bands at 1 k-point): 2.6 min on 32 vCPUs (AMD EPYC).", "Together these used 2.1 vCPU-hours."]}}